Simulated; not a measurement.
{"formula": "AgInS2", "space_group": "I-42d", "property": "relaxed structure and ground state", "method": {"name": "r²SCAN", "program": "VASP 6.6.1", "in_general": "The crystal is relaxed with density functional theory in VASP, a plane-wave PAW code, using r²SCAN, a meta-GGA functional, with spin. DFT starts from a learned potential's guess (PET-MAD or PET-OMat) where that lies near the starting structure, and from the starting structure too where the guess goes far. A few collinear magnetic orders are tried wherever a moment survives, and the relaxation keeps the starting symmetry unless such an order lowers it. All this is at 0 K, for perfectly ordered crystals, without zero-point energy, spin–orbit coupling, a Hubbard U or long-range dispersion forces. VASP gives the energies, forces and stresses, and our own optimiser moves the atoms and the cell, with the stress corrected for the finite cutoff."}, "structure": {"cell": {"a": 5.896, "c": 11.329}, "sites": [["Ag", "4a", 0, 0, 0], ["In", "4b", 0, 0, 0.5], ["S", "8d", 0.262, 0.25, 0.125]], "relaxed_in": "r²SCAN", "starting_structure": "a measured one from the Crystallography Open Database", "before_relaxation": {"space_group": "I-42d", "cell": {"a": 5.876, "c": 11.198}, "sites": [["Ag", "4a", 0, 0, 0], ["In", "4b", 0, 0, 0.5], ["S", "8d", 0.2639, 0.25, 0.125]]}}, "values": {"volume_Å3_per_atom": 24.61, "density_g_per_cm3": 4.84, "formation_energy_eV_per_atom": -0.579, "cohesive_energy_eV_per_atom": 3.36, "band_gap_eV": 0.82, "least_direct_gap_eV": 0.82, "magnetic_order": "none"}, "measured": ["Measured at an unlisted temperature: a = 5.876 Å and c = 11.198 Å (Vaipolin et al., Crystal Research and Technology, 1988; COD 1509402). The relaxed volume is 1.9% larger. In the measured cell, the relaxed fractional coordinates put every atom within 0.02 Å of its measured place."], "notes_on_the_results": {"notes": ["Relaxed AgInS₂: space group I-42d, 8 atoms in the primitive cell, 24.61 Å³ per atom, 4.84 g/cm³", "Neighbours: Ag has 4 S at 2.56 Å [AgS₄ tetrahedron]. In has 4 S at 2.48 Å [InS₄ tetrahedron]. S has 2 In at 2.48 Å and 2 Ag at 2.56 Å.", "Formation energy: −0.579 eV per atom, from fcc Ag (space group Fm-3m), tetragonal In (space group I4/mmm) and orthorhombic S₈ (space group Fddd).", "Magnetism: no moments survive from a start with parallel spins.", "Band gap (r²SCAN): 0.82 eV, direct, at Γ."]}, "run_times": {"this_calculation": ["VASP, r²SCAN single point, 3 runs (8 atoms): from 52 s (3×3×3 k-mesh, spin-polarised, light settings) to 3.6 min (5×5×5 k-mesh) on 16 vCPUs, summing to 7.2 min.", "The learned potential PET-OMat, finite-difference Hessian to precondition DFT's relaxation (8 atoms): 9 s on 4 vCPUs (Intel Xeon).", "VASP, r²SCAN relaxation (8 atoms, 75 k-points, 3 steps): 3.0 min on 16 vCPUs (AMD EPYC).", "VASP, r²SCAN single point with band energies (8 atoms, 5×5×5 k-mesh, bands at 73 k-points): 3.3 min on 16 vCPUs (AMD EPYC).", "Together these used 3.6 vCPU-hours."]}}